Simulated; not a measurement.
{"film": "amorphous In–Ga–Zn oxide (In:Ga:Zn = 4:2:3)", "defect": "none", "method": "Plane-wave PAW DFT in VASP 6.6.1, with the potentials In_d, Ga_d_GW, Zn, O and H, at 450 eV, in a periodic amorphous cell of about 72 metal atoms, made self-consistent at the one k-point (¼, ¼, ¼). Each run begins with a rough one in PBEsol, which in a charged cell gives a BRMIX warning, as it starts from neutral atoms. Every run is a single point at a structure that r²SCAN relaxed in our DFT code, in a cell that a learned potential had quenched. The O K edge is the absorption of X-rays by one O's 1s electron, in the dipole approximation, as the mean of three polarisations. The cell is made self-consistent, without spin, with a whole 1s electron or half of one taken from that O and from the cell, in the meta-GGA r²SCAN or LAK. With that density held, the empty levels are found at four special k-points. A line's energy is its level, plus the cost in total energy of the whole hole in the same functional, plus one constant for each method, which puts crystalline ZnO's highest peak at 537.6 eV, the median of seven published spectra, which span 1.1 eV. Lines are Gaussians, 1 eV wide at half height, and there are no vibrations or excitations of a second electron. Everything is for 528 to 548 eV. The edge is where the cross-section first reaches 0.25 Mb, the mean energy is weighted by it, and a peak is a maximum that stands out by 3% of the highest. An initial-state shift is the depth of r²SCAN's 1s level with no hole, less the mean in the perfect cell. The O were drawn at random. In, Ga and Zn count as bonded to O within 2.65, 2.35 and 2.5 Å, and to H within 2.45, 2.2 and 2.25, and H to O within 1.3.", "film's_making": "The film is modelled by 6 cubic, periodic and stoichiometric cells of 168 atoms, with no surface and no hydrogen of their own. A learned potential cooled each from a melt, at 10 K/ps from 1,900 to 700 K, at no pressure. 2 more of this film's cells were dropped for beginning to crystallise. r²SCAN relaxed the cells to zero pressure, though a cube keeps a shear stress of about 1 GPa, and aged them: it put a vacancy (neutral, and +2) or a proton at each O, or a hydride beside each metal atom, relaxed, undid that and relaxed again, and kept any form that was over 0.04 eV lower with no O–O or metal–metal bond. A wider search can still find lower ones. A sputtered or ALD film isn't made so, and its structure may differ.", "known_errors": "At three sites in r²SCAN with a whole hole, a 3×3×3 mesh in place of the four k-points changed the cross-section by 1% on average, and moved the edge and peaks by at most 0.1 eV, though a faint peak can come or go. No larger cell was tried, and no second code has repeated a spectrum.", "lab_check": "Six measured peaks of crystalline β-Ga₂O₃, In₂O₃ and Mg(OH)₂ were compared with our nearest ones. On the scale that we had fixed beforehand, from the highest peaks of ZnO and MgO, r²SCAN's with a whole hole were 1.0 eV off on average, or 30% of the peaks' spacing, which misses our bar of 15%. That matched different peaks of MgO, so after seeing the spectra we set the scale here on ZnO alone. On it the miss is 0.5 eV (15%) with a whole hole in either functional, which is no fresh test. Half a hole does as well on the oxides, but gives no separate first peak in the hydroxide. The heights weren't checked, and we found no measured spectrum of a film like these or of a defect.", "series": "O K edges: perfect cells of amorphous In–Ga–Zn oxide (In:Ga:Zn = 4:2:3)", "cell": {"name": "cell 5", "atoms": "In32 Ga16 Zn24 O96", "side_Å": 12.91, "film's_density_g/cm³": 6.04}, "atoms": [{"O": "atom 81", "neighbours_(and_how_many_O_each_metal_has)": "Ga at 1.82 Å (4 O), Ga at 1.96 Å (5 O), In at 2.09 Å (5 O)", "initial-state_shift_in_r²SCAN_eV": 0.05, "cross-section_in_Mb_at_every_0.5_eV_from_528_eV": {"r²SCAN, whole hole": "0.00 0.00 0.00 0.00 0.00 0.01 0.03 0.09 0.20 0.36 0.50 0.64 0.81 1.08 1.16 1.06 0.99 0.86 0.73 0.64 0.67 0.74 0.71 0.64 0.61 0.58 0.52 0.42 0.36 0.37 0.39 0.39 0.34 0.28 0.26 0.29 0.30 0.30 0.31 0.31 0.35"}, "peaks_in_eV_(and_Mb)": {"r²SCAN, whole hole": "534.8 (1.18), 538.6 (0.74)", "r²SCAN, half a hole": "535.5 (1.23), 538.5 (0.93)", "LAK, whole hole": "534.9 (1.20), 538.5 (0.71)"}, "edge_eV": {"r²SCAN, whole hole": 532.18, "r²SCAN, half a hole": 532.22, "LAK, whole hole": 532.15}, "mean_energy_eV": {"r²SCAN, whole hole": 538.47, "r²SCAN, half a hole": 538.84, "LAK, whole hole": 538.44}}, {"O": "atom 76", "neighbours_(and_how_many_O_each_metal_has)": "Zn at 1.95 Å (4 O), Zn at 2.04 Å (4 O), In at 2.13 Å (6 O), In at 2.32 Å (6 O)", "initial-state_shift_in_r²SCAN_eV": -0.06, "cross-section_in_Mb_at_every_0.5_eV_from_528_eV": {"r²SCAN, whole hole": "0.00 0.00 0.00 0.00 0.00 0.02 0.06 0.14 0.29 0.56 0.95 1.13 1.01 0.90 0.82 0.79 0.79 0.72 0.62 0.51 0.48 0.56 0.61 0.59 0.59 0.58 0.55 0.51 0.50 0.48 0.48 0.44 0.38 0.32 0.28 0.26 0.26 0.29 0.33 0.35 0.37"}, "peaks_in_eV_(and_Mb)": {"r²SCAN, whole hole": "533.5 (1.13), 539.0 (0.61)", "r²SCAN, half a hole": "533.4 (1.09), 535.4 (1.00), 540.3 (0.73)", "LAK, whole hole": "533.4 (1.10), 539.0 (0.58)"}, "edge_eV": {"r²SCAN, whole hole": 531.9, "r²SCAN, half a hole": 531.81, "LAK, whole hole": 531.84}, "mean_energy_eV": {"r²SCAN, whole hole": 538.36, "r²SCAN, half a hole": 538.54, "LAK, whole hole": 538.32}}, {"O": "atom 110", "neighbours_(and_how_many_O_each_metal_has)": "Ga at 1.88 Å (4 O), Zn at 1.97 Å (4 O), Zn at 2.08 Å (4 O), In at 2.18 Å (6 O)", "initial-state_shift_in_r²SCAN_eV": 0.28, "cross-section_in_Mb_at_every_0.5_eV_from_528_eV": {"r²SCAN, whole hole": "0.00 0.00 0.00 0.00 0.00 0.00 0.02 0.06 0.13 0.24 0.43 0.64 0.88 1.08 0.97 0.82 0.88 0.96 0.96 0.97 0.98 0.95 0.87 0.69 0.53 0.46 0.44 0.42 0.40 0.38 0.42 0.44 0.39 0.32 0.26 0.24 0.24 0.26 0.27 0.29 0.33"}, "peaks_in_eV_(and_Mb)": {"r²SCAN, whole hole": "534.6 (1.08), 537.8 (0.98), 543.4 (0.44)", "r²SCAN, half a hole": "534.6 (1.01), 538.6 (1.20), 543.1 (0.59)", "LAK, whole hole": "534.5 (1.06), 537.5 (0.95), 543.4 (0.43)"}, "edge_eV": {"r²SCAN, whole hole": 532.52, "r²SCAN, half a hole": 532.56, "LAK, whole hole": 532.48}, "mean_energy_eV": {"r²SCAN, whole hole": 538.53, "r²SCAN, half a hole": 538.92, "LAK, whole hole": 538.51}}, {"O": "atom 75", "neighbours_(and_how_many_O_each_metal_has)": "Ga at 1.84 Å (4 O), Ga at 1.86 Å (4 O), In at 2.12 Å (6 O)", "initial-state_shift_in_r²SCAN_eV": 0.0, "cross-section_in_Mb_at_every_0.5_eV_from_528_eV": {"r²SCAN, whole hole": "0.00 0.00 0.00 0.00 0.00 0.00 0.01 0.04 0.11 0.24 0.42 0.65 0.77 0.73 0.64 0.70 0.90 0.99 1.00 1.06 1.11 1.06 0.89 0.74 0.67 0.64 0.59 0.52 0.45 0.43 0.41 0.34 0.29 0.28 0.26 0.27 0.29 0.28 0.27 0.26 0.25"}, "peaks_in_eV_(and_Mb)": {"r²SCAN, whole hole": "534.1 (0.77), 538.1 (1.11)", "r²SCAN, half a hole": "534.2 (0.65), 538.2 (1.43)", "LAK, whole hole": "534.0 (0.73), 538.1 (1.03)"}, "edge_eV": {"r²SCAN, whole hole": 532.54, "r²SCAN, half a hole": 532.51, "LAK, whole hole": 532.54}, "mean_energy_eV": {"r²SCAN, whole hole": 538.73, "r²SCAN, half a hole": 539.19, "LAK, whole hole": 538.73}}, {"O": "atom 90", "neighbours_(and_how_many_O_each_metal_has)": "Zn at 2.01 Å (5 O), In at 2.15 Å (5 O), In at 2.22 Å (6 O), In at 2.24 Å (5 O)", "initial-state_shift_in_r²SCAN_eV": 0.03, "cross-section_in_Mb_at_every_0.5_eV_from_528_eV": {"r²SCAN, whole hole": "0.00 0.00 0.00 0.00 0.00 0.02 0.06 0.19 0.42 0.78 1.14 1.14 1.01 0.91 0.74 0.70 0.63 0.55 0.50 0.45 0.43 0.46 0.55 0.59 0.52 0.49 0.51 0.52 0.55 0.55 0.49 0.42 0.39 0.39 0.38 0.34 0.30 0.32 0.35 0.38 0.38"}, "peaks_in_eV_(and_Mb)": {"r²SCAN, whole hole": "533.2 (1.19), 539.4 (0.59), 542.2 (0.56)", "r²SCAN, half a hole": "533.3 (1.19), 539.1 (0.69), 542.0 (0.65)", "LAK, whole hole": "533.2 (1.20), 539.4 (0.56), 542.3 (0.55)"}, "edge_eV": {"r²SCAN, whole hole": 531.66, "r²SCAN, half a hole": 531.52, "LAK, whole hole": 531.6}, "mean_energy_eV": {"r²SCAN, whole hole": 538.4, "r²SCAN, half a hole": 538.5, "LAK, whole hole": 538.34}}, {"O": "atom 139", "neighbours_(and_how_many_O_each_metal_has)": "Zn at 1.91 Å (4 O), In at 2.11 Å (5 O), In at 2.14 Å (6 O), Zn at 2.26 Å (5 O)", "initial-state_shift_in_r²SCAN_eV": -0.08, "cross-section_in_Mb_at_every_0.5_eV_from_528_eV": {"r²SCAN, whole hole": "0.00 0.00 0.00 0.00 0.00 0.02 0.08 0.22 0.47 0.68 0.84 0.89 0.92 0.92 0.77 0.65 0.63 0.64 0.58 0.48 0.45 0.46 0.51 0.59 0.68 0.69 0.65 0.66 0.63 0.56 0.53 0.49 0.42 0.38 0.35 0.32 0.32 0.33 0.31 0.31 0.33"}, "peaks_in_eV_(and_Mb)": {"r²SCAN, whole hole": "534.3 (0.94), 540.3 (0.70)", "r²SCAN, half a hole": "534.5 (0.95), 541.2 (0.83)", "LAK, whole hole": "534.0 (0.92), 540.3 (0.65)"}, "edge_eV": {"r²SCAN, whole hole": 531.58, "r²SCAN, half a hole": 531.36, "LAK, whole hole": 531.48}, "mean_energy_eV": {"r²SCAN, whole hole": 538.6, "r²SCAN, half a hole": 538.76, "LAK, whole hole": 538.54}}, {"O": "atom 73", "neighbours_(and_how_many_O_each_metal_has)": "Ga at 1.86 Å (4 O), In at 2.18 Å (6 O), In at 2.18 Å (6 O)", "initial-state_shift_in_r²SCAN_eV": 0.32, "cross-section_in_Mb_at_every_0.5_eV_from_528_eV": {"r²SCAN, whole hole": "0.00 0.00 0.00 0.00 0.00 0.00 0.02 0.09 0.24 0.51 0.87 1.09 1.04 0.92 0.75 0.69 0.77 0.82 0.82 0.75 0.69 0.71 0.73 0.65 0.57 0.57 0.52 0.43 0.35 0.31 0.32 0.34 0.32 0.29 0.27 0.26 0.25 0.25 0.28 0.32 0.38"}, "peaks_in_eV_(and_Mb)": {"r²SCAN, whole hole": "533.6 (1.10), 536.7 (0.83), 538.9 (0.73)", "r²SCAN, half a hole": "533.8 (1.04), 536.6 (1.00), 538.6 (0.97)", "LAK, whole hole": "533.5 (1.05), 536.7 (0.80), 538.9 (0.70), 543.5 (0.34)"}, "edge_eV": {"r²SCAN, whole hole": 532.02, "r²SCAN, half a hole": 531.9, "LAK, whole hole": 532.0}, "mean_energy_eV": {"r²SCAN, whole hole": 538.2, "r²SCAN, half a hole": 538.45, "LAK, whole hole": 538.2}}, {"O": "atom 88", "neighbours_(and_how_many_O_each_metal_has)": "Ga at 1.85 Å (4 O), Ga at 1.86 Å (4 O), In at 2.19 Å (6 O)", "initial-state_shift_in_r²SCAN_eV": -0.07, "cross-section_in_Mb_at_every_0.5_eV_from_528_eV": {"r²SCAN, whole hole": "0.00 0.00 0.00 0.00 0.00 0.01 0.02 0.05 0.12 0.22 0.41 0.70 0.92 0.94 0.90 1.02 1.13 1.00 0.79 0.66 0.71 0.88 0.94 0.84 0.70 0.55 0.47 0.43 0.37 0.34 0.34 0.34 0.34 0.35 0.33 0.31 0.29 0.28 0.30 0.32 0.33"}, "peaks_in_eV_(and_Mb)": {"r²SCAN, whole hole": "534.3 (0.95), 536.0 (1.13), 538.9 (0.95)", "r²SCAN, half a hole": "536.1 (1.13), 539.1 (1.19)", "LAK, whole hole": "534.3 (0.93), 535.9 (1.14), 538.9 (0.91)"}, "edge_eV": {"r²SCAN, whole hole": 532.6, "r²SCAN, half a hole": 532.56, "LAK, whole hole": 532.62}, "mean_energy_eV": {"r²SCAN, whole hole": 538.61, "r²SCAN, half a hole": 539.03, "LAK, whole hole": 538.61}}], "mean_spectrum_of_those_atoms": {"cross-section_in_Mb_at_every_0.5_eV_from_528_eV": {"r²SCAN, whole hole": "0.00 0.00 0.00 0.00 0.00 0.01 0.04 0.11 0.25 0.45 0.70 0.86 0.92 0.94 0.84 0.80 0.84 0.82 0.75 0.69 0.69 0.73 0.73 0.67 0.61 0.57 0.53 0.49 0.45 0.43 0.42 0.40 0.36 0.33 0.30 0.28 0.28 0.29 0.30 0.32 0.34", "r²SCAN, half a hole": "0.00 0.00 0.00 0.00 0.01 0.03 0.08 0.15 0.27 0.45 0.67 0.79 0.85 0.88 0.89 0.92 0.94 0.93 0.85 0.80 0.86 0.93 0.91 0.85 0.81 0.75 0.69 0.63 0.58 0.57 0.54 0.50 0.45 0.39 0.36 0.34 0.33 0.34 0.35 0.37 0.38", "LAK, whole hole": "0.00 0.00 0.00 0.00 0.00 0.01 0.05 0.12 0.26 0.46 0.70 0.84 0.90 0.91 0.82 0.80 0.83 0.78 0.71 0.66 0.66 0.69 0.70 0.64 0.58 0.55 0.51 0.47 0.44 0.42 0.41 0.39 0.35 0.32 0.30 0.28 0.28 0.29 0.30 0.32 0.34"}, "peaks_in_eV_(and_Mb)": {"r²SCAN, whole hole": "534.3 (0.94), 536.1 (0.84), 538.7 (0.73)", "r²SCAN, half a hole": "536.1 (0.95), 538.6 (0.93)", "LAK, whole hole": "534.3 (0.92), 535.9 (0.83), 538.7 (0.70)"}, "edge_eV": {"r²SCAN, whole hole": 532.01, "r²SCAN, half a hole": 531.94, "LAK, whole hole": 531.96}, "mean_energy_eV": {"r²SCAN, whole hole": 538.49, "r²SCAN, half a hole": 538.78, "LAK, whole hole": 538.46}}, "run_times": ["r²SCAN ground state, with core levels and field gradients, in VASP (168 atoms): 657 s on 16 vCPUs (AMD EPYC).", "r²SCAN single point with a core hole, and its absorption at that density, in VASP, 8 runs (168 atoms): 1,809 to 3,151 s each on 16 vCPUs (AMD EPYC, Intel Xeon).", "r²SCAN single point with half a core hole, and its absorption at that density, in VASP, 8 runs (168 atoms): 1,836 to 4,084 s each on 16 vCPUs (AMD EPYC, Intel Xeon).", "LAK single point with a core hole, and its absorption at that density, in VASP, 8 runs (168 atoms): 2,026 to 2,959 s each on 16 vCPUs (AMD EPYC, Intel Xeon).", "LAK ground state, with core levels and field gradients, in VASP (168 atoms): 897 s on 16 vCPUs (AMD EPYC)."]}